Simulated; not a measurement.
{"formula": "CeO", "space_group": "Fm-3m", "property": "magnetic ground state among collinear orders", "method": {"name": "r²SCAN+U (U = 1 eV on Ce)", "program": "dft", "known_error": "On oxides and halides of Ce and uranium we have tested it on only two measured magnets, which are too few to give its error."}, "notes": ["The moments are spins alone, and a site's is that within a sphere whose radius is about 0.4 of its atom's shortest bond.", "The electrons with a U may settle in several states, and this is the lowest that a search found in this cell. The moment on Ce is the spin alone, without the orbital moment, which opposes the spin and is usually larger."], "caution": "Some of these results are doubtful; see the notes after them.", "structure": {"cell": {"a": 5.064}, "sites": [["Ce", "4a", 0, 0, 0], ["O", "4b", 0.5, 0.5, 0.5]], "relaxed_in": "r²SCAN+U (U = 1 eV on Ce)", "starting_structure": "a calculated one from the Materials Project"}, "values": {"magnetic_order": "antiferromagnetic", "kind_of_order_is_decided_in_this_method": true, "net_moment_μB_per_formula_unit": 0.0, "site_moments_μB": {"Ce": [0.93, -0.93]}, "list_of_orders": [{"order": "the ground state's order (spins opposed in 2/3 of the Ce–Ce pairs at 3.58 Å and 1/3 at 5.06 Å)", "energy_meV_per_magnetic_atom": -33}, {"order": "spins opposed in 2/3 of the Ce–Ce pairs at 3.58 Å and none at 5.06 Å", "energy_meV_per_magnetic_atom": -30}, {"order": "spins opposed in half of the Ce–Ce pairs at 3.58 Å and all at 5.06 Å", "energy_meV_per_magnetic_atom": -30}, {"order": "spins opposed in 1/3 of the Ce–Ce pairs at 3.58 Å and 1/3 at 5.06 Å", "energy_meV_per_magnetic_atom": -15.6}, {"order": "parallel spins", "energy_meV_per_magnetic_atom": 0}]}, "ground_state": {"method": "r²SCAN+U", "program": "dft", "energy_above_hull_meV_per_atom": 0}, "notes_on_the_results": {"notes": ["By their coarse meshes of k-points, the list's energies can be several meV off.", "The lowest calculated mixture of competing phases rests on the fitted energy of Ce, with which that metal's compounds are usually off by 0.1 eV for each of its atoms, and seldom by over 0.3. Alloys and other metal-rich compounds of Ce are left out in r²SCAN+U, and one of them might lower the mixture.", "Spins are opposed in 2/3 of the Ce–Ce pairs at 3.58 Å and in 1/3 at 5.06 Å. The pairs that O bridges at over 140° are Ce–O–Ce at 5.06 Å (180°), 1/3 opposed.", "This is the lowest state found from six collinear starts. The list's distances and energies, per Ce, are from rougher runs with fewer k-points, on the structure relaxed from parallel spins. With the full k-points, and relaxed only where that promised a gain, this state lies 32 meV per Ce below parallel spins. Relaxing this order promised next to no gain, so its structure is the one to which the parallel start relaxed. The list leaves out the state without moments, which lies at +301.", "The crystal comes out as a metal with its U, which suits insulators: a U favours moments, and an order of charges or orbitals that would open a gap can be missed."]}}